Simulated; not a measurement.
{"property": "how strain changes a point defect's energies", "host": "rock-salt TiN", "formula": "TiN", "defect": "Ir on a site of Ti", "symbol": "Ir_Ti", "method": "Plane-wave PAW DFT, in a supercell of 128 sites with 6×6×6 k-points, Methfessel–Paxton smearing of 0.2 eV and the defect's own symmetry, at 0 K and without vibrations, dispersion or spin–orbit coupling. It started on that site and was rattled and relaxed, and no other site was searched. PBEsol relaxed the atoms to 0.005 eV/Å without strain, and to 0.01 at each strain of the series. r²SCAN and RPBE each moved the atoms again, without strain. Each method has its own lattice and elastic constants, and its cutoff's middle is 510 eV in PBEsol, 570 eV in r²SCAN and 510 eV in RPBE. Each relaxed cell was searched for lower electronic states of that symmetry. A strained one starts from the unstrained structure and magnetic order, so another form may come lower under strain. Dipoles come from the stress less the perfect supercell's, averaged over the defect's own symmetry.", "known_error": "On about 4×4×4 k-points the main method (PBEsol, or RPBE in Fe, Co and Ni) missed 63 measured volumes of solutes and vacancies in elemental metals by just over 25% of their mean size on average, with every clear sign right, which narrowly fails a mark that was set beforehand. It was worst in iron and for both vacancies that were checked, whose contractions came out about twice the measured ones. No compound was checked. The series' departures from straight lines depend on the k-mesh, and are unsure.", "definitions": "Strain and stress are positive in tension. The conventional cell's a lies along x and its b in the plane of x and y, and tensors are listed as xx, yy, zz, yz, xz and xy. The elastic dipole is minus the formation energy's slope in the strain, with the atoms' chemical potentials fixed. The relaxation volume is that energy's slope in the pressure, where 1 Å³ is 6.24 meV/GPa. It's the crystal's change of volume at a fixed number of sites. An atom's listed neighbours are only its nearest, and may leave out bonds that are over about a tenth longer. Under biaxial strain the crystal is a film on the named plane with a free face, and under uniaxial stress a bar along the named direction with free sides, both by linear elasticity.", "notes": [], "host_crystal": {"space_group": "Fm-3m", "a_b_c_Å": {"PBEsol": [4.204, 4.204, 4.204], "r²SCAN": [4.232, 4.232, 4.232], "RPBE": [4.274, 4.274, 4.274]}, "volume_per_atom_Å3": {"PBEsol": 9.29, "r²SCAN": 9.47, "RPBE": 9.76}, "bulk_modulus_GPa": {"PBEsol": 301, "r²SCAN": 296, "RPBE": 262}, "elastic_constants_in_PBEsol_GPa": {"C11": 644, "C12": 129, "C44": 173}}, "structure_in_PBEsol": {"point_group_within_0.04_Å": "m-3m", "in_words": "One Ir has 6 N at 2.12 Å, and lies on a site of Ti, which in the perfect crystal has 6 neighbours at a mean 2.10 Å.", "nearest_atoms_Å": ["Ir 0.00 0.00 0.00", "N 2.12 0.00 0.00", "N 0.00 0.00 -2.12", "N 0.00 0.00 2.12", "N 0.00 -2.12 0.00", "N 0.00 2.12 0.00", "N -2.12 0.00 0.00"]}, "Bader_charges_and_volumes_in_PBEsol": "Ir +0.94 e and 12.7 Å³; the perfect host's N -1.73 e and 10.8 Å³; the perfect host's Ti +1.73 e and 7.8 Å³", "elastic_dipole_eV": {"PBEsol": [3.8, 3.8, 3.8, 0.0, 0.0, 0.0], "r²SCAN": [3.9, 3.9, 3.9, 0.0, 0.0, 0.0], "RPBE": [3.8, 3.8, 3.8, 0.0, 0.0, 0.0]}, "relaxation_volume_Å3": {"PBEsol": 2.0, "r²SCAN": 2.1, "RPBE": 2.3}, "slopes_of_the_formation_energy": {"meV_per_%_of_biaxial_strain": {"(0 0 1)": {"PBEsol": -61, "r²SCAN": -61, "RPBE": -59}}, "meV_per_%_of_strain_under_uniaxial_stress": {"[1 0 0]": {"PBEsol": -26, "r²SCAN": -25, "RPBE": -24}}}, "agreement_of_the_methods": "Each of the defect's volumes and slopes has 3 methods. Of the 3 that aren't close to zero, they agree on every sign, and their range is a median 6% of the largest size.", "series_in_PBEsol": {"hydrostatic_pressure": {"volume_change_%": [-1.5, 0.0, 1.5], "pressure_GPa": [4.67, 0.0, -4.36], "defect": {"change_in_formation_energy_meV": [59, 0, -56], "mean_distance_from_Ir_to_its_6_nearest_N_Å": [2.106, 2.116, 2.124]}}, "biaxial_strain_on_(0 0 1)": {"strain_%": [-2.0, -1.0, 0.0, 1.0, 2.0], "stress_GPa": [-16.43, -7.69, 0.0, 6.76, 12.67], "volume_change_per_unit_strain": 1.6, "defect": {"change_in_formation_energy_meV": [126, 63, 0, -60, -119], "mean_distance_from_Ir_to_its_6_nearest_N_Å": [2.097, 2.106, 2.116, 2.125, 2.135]}}, "uniaxial_stress_along_[1 0 0]": {"strain_%": [-1.0, 0.0, 1.0], "stress_GPa": [-6.35, 0.0, 5.67], "volume_change_per_unit_strain": 0.67, "defect": {"change_in_formation_energy_meV": [26, 0, -26], "mean_distance_from_Ir_to_its_6_nearest_N_Å": [2.112, 2.116, 2.12]}}}, "run_times": ["PBEsol relaxation, in the DFT code (128 atoms): 26 s on 32 vCPUs (AMD EPYC).", "PBEsol relaxation and search for lower states of the perfect supercell, in the DFT code (128 atoms): 64 s on 32 vCPUs (AMD EPYC).", "PBEsol relaxation and search for lower states, in the DFT code (128 atoms): 154 s on 32 vCPUs (AMD EPYC).", "PBEsol relaxations and searches for lower states under strain of the perfect supercell, in the DFT code, 3 runs (128 atoms): 137 to 483 s each on 32 vCPUs (AMD EPYC).", "PBEsol relaxations and searches for lower states under strain, in the DFT code, 3 runs (128 atoms): 690 to 2,736 s each on 32 vCPUs (AMD EPYC, AMD EPYC 9755, Intel Xeon).", "r²SCAN relaxation and search for lower states of the perfect supercell, in the DFT code (128 atoms): 95 s on 32 vCPUs (AMD EPYC).", "r²SCAN relaxation and search for lower states, in the DFT code (128 atoms): 253 s on 32 vCPUs (AMD EPYC).", "RPBE relaxation and search for lower states of the perfect supercell, in the DFT code (128 atoms): 60 s on 32 vCPUs (AMD EPYC).", "RPBE relaxation and search for lower states, in the DFT code (128 atoms): 314 s on 32 vCPUs (AMD EPYC 9755)."]}